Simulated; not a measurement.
{"formula": "Rb2Li2SiO4", "space_group": "P-1", "property": "point defect", "of": {"defect": "Rb vacancy", "site": ["Rb", "2i", 0.025, 0.1521, 0.2651]}, "method": {"name": "HSE06 supercell at one k-point, with the atoms held where r²SCAN left them after a search in PBEsol, and corrected for its size", "program": "VASP 6.6.1, with our DFT code for the band gap and the permittivities, and pydefect 0.10.1 for the correction", "known_error": "This sort of defect wasn't checked systematically, but donors' levels deeper than 0.1 eV were 0.3 eV from measured ones on average, and anion vacancies' 0.5 eV; it binds localised holes less deeply than our study in r²SCAN, by up to 2 eV in the widest gaps."}, "notes": ["The remaining notes are on the crystal's structure and ground state.", "The gap in r²SCAN is typically 20 to 30% too narrow, by our tests."], "caution": "Some of these results are doubtful; see the notes after them.", "structure": {"cell": {"a": 5.458, "b": 5.634, "c": 8.672, "alpha": 83.65, "beta": 74.92, "gamma": 85.94}, "sites": [["Rb", "2i", 0.025, 0.1521, 0.2651], ["Rb", "2i", 0.2911, 0.7256, 0.0205], ["Li", "2i", 0.1971, 0.593, 0.4197], ["Li", "2i", 0.4287, 0.1857, 0.4387], ["Si", "2i", 0.3535, 0.3137, 0.72], ["O", "2i", 0.1398, 0.3581, 0.6128], ["O", "2i", 0.2298, 0.2057, 0.9023], ["O", "2i", 0.4196, 0.8663, 0.3807], ["O", "2i", 0.4994, 0.5598, 0.7191]], "relaxed_in": "r²SCAN", "starting_structure": "a calculated one from the Materials Project"}, "values": {"host_band_gap_eV": 5.73, "stable_charges": [0, -1], "further_charges_may_be_stable": true, "transition_levels": [{"charges": "0/-1", "above_valence_band_eV": null, "below_conduction_band_eV": null}]}, "ground_state": {"method": "r²SCAN", "program": "our DFT code", "energy_above_hull_meV_per_atom": 0, "magnetic_order": "none"}, "notes_on_the_results": {"notes": ["Charges from +1 to −1 were calculated, in a supercell of 72 atoms whose images lie 10.3 Å apart. There, at one mean-value k-point, away from Γ, VASP relaxed ten defect structures with PBEsol, and then, with r²SCAN, the best at each charge that the defect held. A relaxation stops, often at its first step in the second functional, once it is predicted to gain under 4 meV more in the first or 8 meV in the second, and that gain is counted. One that runs out of steps may have up to 50 meV left. The size correction (after Kumagai and Oba) uses a static permittivity of 7.0 to 9.9 by axis. Of two sites it is on the one that is lowest at a charge of −1, by 0.09 eV in PBEsol. Its other charges were started only there, and on another site its levels may differ.", "VASP then ran HSE06 on two of the defect's structures and on the perfect cell, with the atoms held. Those are the states that were stable in r²SCAN or might become so, and the hybrid hasn't tested any other charge. The valence-band top is the perfect cell's highest level, moved by r²SCAN's step from its k-point to the true top, and the gap of 5.7 eV is HSE06's by our DFT code.", "As the Fermi level rises through the gap, the defect's charge goes from 0 to −1. (0/−1) isn't settled: at a charge of 0, the study in r²SCAN, with self-interaction taken out, traps its hole, and the hybrid binds it less than that study does, and by under 0.6 eV if at all, on a structure from that study. It isn't known whether the defect can turn positive.", "Counting from the valence-band top, the study from r²SCAN's energies, in the same gap, has (0/−1) at 1.46 eV. That study's energy at a charge of 0 isn't plain r²SCAN's, whose self-interaction tends to spread a carrier. The trapped hole's energy is taken from its orbital, as calculated in the same structure without that carrier.", "At a charge of −1, its 8 nearest O (at first 2.92 to 3.38 Å away) move about 0.1 Å outwards, its 6 nearest Li (at first 3.00 to 3.55 Å away) move about 0.1 Å inwards, its 2 nearest Rb (at first 3.37 Å away) move about 0.3 Å inwards, and its 2 nearest Si (at first 3.42 to 3.52 Å away) move about 0.05 Å outwards.", "With self-interaction taken out, the study in r²SCAN traps a hole 1.46 eV from the valence-band top, at a charge of 0. Methods can differ by half an eV or more on such a carrier, even on one structure.", "These further numbers aren't settled. A state at a charge of 0 isn't counted, since a carrier is bound less than in r²SCAN with its self-interaction taken out. If it is counted, then by HSE06's own states, at 0 and −1, (0/−1) lies 0.52 eV above the valence-band top.", "No starting structure put a second hole into the first one's distortion, so a state with two may lie lower than any here, which would deepen its level or add one.", "HSE06 often makes so wide a gap too narrow, by a few tenths of an eV or, in the widest, by over 2 eV, so levels may lie further from one edge or both than is given, and one just inside the true gap may be missed."]}, "run_times": {"this_property": ["Our DFT code, r²SCAN single point (18 atoms, 36 k-points): 9 s on 4 vCPUs (Intel Xeon).", "Our DFT code, HSE06 single point with band energies (18 atoms, 24 k-points, bands at 1 k-point): 49 s on 16 vCPUs (AMD EPYC).", "Our DFT code, r²SCAN single point with band energies (18 atoms, 84 k-points, bands at 4 k-points): 8 s on 16 vCPUs (Intel Xeon).", "Our DFT code, r²SCAN DFPT Γ-point phonons, permittivity and Born charges with their ground state (18 atoms, 36 k-points, further k-points of its own for the field's response): 1.7 min on 4 vCPUs (Intel Xeon 6975P-C).", "pydefect, finite-size charge corrections, 19 runs: 2 to 3 s each on 4 vCPUs, summing to 42 s.", "Its runs, timed or not, include those on the perfect crystal, and the semilocal search for the defect's structures."]}}